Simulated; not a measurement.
{"formula": "Ca2Zn3Ge", "space_group": "Pmc2_1", "property": "Bader charges", "method": {"name": "r²SCAN, with Bader's analysis of the density", "program": "our DFT code", "known_error": "In our tests on over 100 crystals, our DFT code's and VASP's mean charges of an element differed by 0.01 e in the median, and by about 0.3 e at most, in perchlorates, where our DFT code's match a calculation with all the electrons."}, "notes": ["Sites are numbered by element in the order of the structure's list, and are given only where an element's atoms differ by 0.05 e or more.", "A Bader charge is not an oxidation state: in a salt it's usually smaller, and in an alloy it also counts how the atoms share the space.", "Our own script averages the atoms' charges, and gives any maximum of the density on a bond between two like atoms of a non-metal or metalloid to those atoms.", "Electrons between the atoms, as in an electride, count as an atom's unless the density has a maximum there."], "values": {"mean_charges_e": {"Ca": 1.36, "Zn": -0.5, "Ge": -1.22}, "charges_of_unlike_sites_e": {"Zn1": -0.4, "Zn2": -0.67, "Zn3": -0.43}, "mean_basin_volumes_Å3": {"Ca": 14.3, "Zn": 21.9, "Ge": 28.6}}, "structure": {"cell": {"a": 4.383, "b": 7.754, "c": 7.221}, "sites": [["Ca", "2a", 0, 0.0451, 0], ["Ca", "2b", 0.5, 0.4561, 0.0031], ["Zn", "2a", 0, 0.336, 0.3073], ["Zn", "2a", 0, 0.343, 0.7063], ["Zn", "2b", 0.5, 0.1728, 0.683], ["Ge", "2b", 0.5, 0.1573, 0.3023]], "relaxed_in": "r²SCAN", "starting_structure": "a calculated one, made by putting other elements into a structure from the Materials Project or the Crystallography Open Database and relaxing it with the learned potential PET-OMat"}, "ground_state": {"method": "r²SCAN", "program": "our DFT code", "energy_above_hull_meV_per_atom": 15, "magnetic_order": "none"}, "run_times": {"this_property": ["Our DFT code, r²SCAN single point with Bader charges (12 atoms, 360 k-points): 18 s on 16 vCPUs (AMD EPYC)."]}}